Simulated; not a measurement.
{"formula": "CoRh2O4", "space_group": "Fd-3m", "property": "a calculation that gave no result", "of": {"calculation": "a slab", "settings": {"faces": 3, "most_electrons": 3000, "hybrid_electrons": 1650, "states": true, "thickness": 12, "hybrid": true}, "face": "(1 0 0)", "cut": "2 of 3"}, "method": {"name": "a slab, for the crystal as relaxed in r²SCAN+U (U = 2.3 eV on Co)", "program": "dft"}, "notes": ["The remaining notes are on the crystal's structure and ground state.", "In our tests on oxides, the gap in r²SCAN with a U missed measured ones by 0.5 eV on average, and was about as often too wide as too narrow.", "r²SCAN+U can choose the wrong magnetic order, or give one to a crystal that really has none."], "structure": {"origin_choice": 2, "cell": {"a": 8.528}, "sites": [["Co", "8a", 0.125, 0.125, 0.125], ["Rh", "16d", 0.5, 0.5, 0.5], ["O", "32e", 0.26, 0.26, 0.26]], "relaxed_in": "r²SCAN+U (U = 2.3 eV on Co)", "starting_structure": "a calculated one from the Materials Project"}, "ground_state": {"method": "r²SCAN+U", "program": "dft", "energy_above_hull_meV_per_atom": 0, "magnetic_order": "antiferromagnetic"}, "notes_on_the_results": {"notes": ["The slab of (1 0 0) gave no values. A run needed more time or memory than it was given."]}, "run_times": {"this_calculation": ["The learned potential PET-OMat, first guess at the structure, which DFT may not use (14 atoms): 7 s on 4 vCPUs (AMD EPYC).", "The learned potential PET-OMat, screening and relaxations of candidate slabs, 4 runs: from 59 s (at most 96 atoms, 1 face) to 5.5 min (at most 96 atoms, 7 faces) on 16 vCPUs (AMD EPYC), summing to 13 min.", "r²SCAN+U single point, 25 runs (spin-polarised): from 41 s (42 atoms, 16 k-points, cell with vacuum) to 31 min (84 atoms, 81 k-points, cell with vacuum) on 16 vCPUs (AMD EPYC), summing to 3.3 h.", "r²SCAN+U single point, 6 runs (spin-polarised): from 25 s (14 atoms, 80 k-points) to 78 s (28 atoms, 48 k-points) on 4 vCPUs (AMD EPYC), summing to 4.5 min.", "r²SCAN+U single point (84 atoms, 54 k-points, spin-polarised, cell with vacuum): 12 min on 32 vCPUs (AMD EPYC).", "r²SCAN+U relaxation in a fixed cell, 18 runs (spin-polarised): from 20 s (14 atoms, 80 k-points, 5 steps) to 32 min (70 atoms, 36 k-points, cell with vacuum, 5 steps) on 16 vCPUs (AMD EPYC), summing to 2.4 h.", "r²SCAN+U relaxation in a fixed cell, 2 runs (84 atoms, spin-polarised, cell with vacuum): 12 min (24 k-points, 5 steps) and 18 min (25 k-points, 4 steps) on 32 vCPUs (AMD EPYC).", "HSE06 single point (14 atoms, 4×4×4 k-mesh, spin-polarised): 30 s on 16 vCPUs (AMD EPYC).", "r²SCAN+U single point with band energies (14 atoms, 4×4×4 k-mesh, bands at 1 k-point, spin-polarised): 12 s on 4 vCPUs (AMD EPYC).", "HSE06 single point, with its SCF unconverged, 4 runs (spin-polarised, cell with vacuum): from 17 min to 47 min (both of those: 42 atoms, 16 k-points) on 16 vCPUs (AMD EPYC), summing to 1.7 h.", "r²SCAN+U relaxation in a fixed cell, with its SCF unconverged (84 atoms, 6 k-points, spin-polarised, cell with vacuum): 36 min on 16 vCPUs (Intel Xeon).", "r²SCAN+U relaxation in a fixed cell, unfinished (84 atoms, 6 k-points, spin-polarised, cell with vacuum): 5.0 h on 32 vCPUs (AMD EPYC).", "HSE06 single point, unfinished, 2 runs (56 atoms, 8 k-points, spin-polarised, cell with vacuum): 6.7 h each on 16 vCPUs (AMD EPYC).", "Together these used 527 vCPU-hours."]}}